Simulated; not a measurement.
{"formula": "Mg3FeAl9Si5", "space_group": "P-62m", "property": "Mössbauer parameters", "of": {"nucleus": "57Fe"}, "method": {"name": "r²SCAN", "program": "dft", "known_error": "In our tests its isomer shifts missed 37 measured ones by 0.07 mm/s on average, and its splittings were typically a quarter off, but far more in FeSi, FeP and FeSe and where d orbitals are nearly degenerate."}, "notes": ["The parameters are for atoms at rest. Velocities are for the γ ray of 14.41 keV. The splitting has the sign of eQVzz, for the excited level's tabulated quadrupole moment Q of +160 mb (Stone, IAEA, INDC(NDS)-0833, 2021).", "The isomer shift is against α-iron, at room temperature, from the density at the nucleus by a straight line that is fitted to the measured shifts of 37 sites.", "The remaining notes are on the crystal's structure and ground state.", "r²SCAN puts the magnetic metals Cr, Fe and Co too low in energy beside many of their compounds, so one that has been made can seem unstable, most of all where that element is among its competing phases."], "values": {"sites": {"Fe": {"isomer_shift_mm_per_s": 0.0, "quadrupole_splitting_mm_per_s": 0.12, "Vzz_1e21_V_per_m2": 0.71, "asymmetry": 0, "Vzz_axis": "along c"}}}, "structure": {"cell": {"a": 6.588, "c": 7.839}, "sites": [["Mg", "3f", 0.4173, 0, 0], ["Fe", "1b", 0, 0, 0.5], ["Al", "3g", 0.3751, 0, 0.5], ["Al", "6i", 0.7507, 0, 0.2784], ["Si", "1a", 0, 0, 0], ["Si", "4h", "1/3", "2/3", 0.2614]], "relaxed_in": "r²SCAN", "starting_structure": "a measured one from the Crystallography Open Database"}, "ground_state": {"method": "r²SCAN", "program": "dft", "energy_above_hull_meV_per_atom": 32, "magnetic_order": "none"}, "notes_on_the_results": {"notes": ["At Fe, a coarser mesh of k-points changes the quadrupole splitting by 0.03 mm/s.", "By Löwdin's projections, Fe's d orbitals hold 7.28 electrons, and dxy + dx²−y² − (dxz + dyz)/2 − dz² is +0.05, with z along the axis of Vzz. These counts move charge from anions to cations, so they compare only between sites with like neighbours, and to about 0.03 electron. A positive imbalance makes Vzz more positive, but uneven p orbitals, which aren't counted, often outweigh it."]}, "run_times": {"this_property": ["r²SCAN single point with electric field gradients, 2 runs (18 atoms): 13 s (800 k-points) and 14 s (448 k-points) on 16 vCPUs (AMD EPYC).", "r²SCAN single point (18 atoms, 448 k-points): 10 s on 16 vCPUs (AMD EPYC).", "Together these used 9.9 vCPU-minutes."]}}